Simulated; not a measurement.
{"formula": "CoAsS", "space_group": "Pmn2_1", "property": "point defect", "of": {"defect": "S vacancy"}, "method": {"name": "r²SCAN supercell at one k-point, searched from several starting structures in PBEsol, corrected for its size, and set against HSE06's band edges", "program": "VASP 6.6.1, with our DFT code for the band edges and the permittivity, and pydefect 0.10.1 for the correction", "known_error": "Seven anion vacancies' levels were 0.6 eV from measured ones on average; formation energies were 0.5 eV off for Schottky and Frenkel pairs, nearly all in halides, and a like calculation of neutral oxygen vacancies was 0.8 eV off; those tests had no host whose gap r²SCAN closes."}, "caution": "Some of these results are doubtful; see the notes after them.", "structure": {"cell": {"a": 3.467, "b": 4.585, "c": 5.546}, "sites": [["Co", "2a", 0, 0.2388, 0], ["As", "2a", 0, 0.4585, 0.3758], ["S", "2a", 0, 0.0512, 0.6258]], "relaxed_in": "r²SCAN", "starting_structure": "a measured one from the Crystallography Open Database"}, "values": {"host_band_gap_eV": 0.82, "stable_charges": [0, -1], "transition_levels": [{"charges": "0/-1", "above_valence_band_eV": 0.24, "below_conduction_band_eV": 0.58}], "formation_energy_with_fermi_level_at_valence_band_top_eV": {"0": 2.28, "-1": 2.52, "-2": 3.52, "-3": 4.85}, "formation_energy_with_fermi_level_in_mid_gap_eV": 2.11, "growth_for_these_energies": {"favours_the_defect": "most", "chemical_potentials_from_elements_at_0_K_eV": {"S": -1.03}, "in_equilibrium_with": ["elemental Co", "solid CoAs₂ from the Materials Project"]}, "opposite_growth": {"chemical_potentials_from_elements_at_0_K_eV": {"S": -0.14}, "in_equilibrium_with": ["solid As₂S₃ from the Materials Project", "solid CoS₂ from the Materials Project"], "adds_to_formation_energy_eV": 0.89}, "unpaired_electrons": {"0": 0, "-1": 1}, "capture_of_a_carrier": {"charge_before": 0, "captures": "electron", "zero_phonon_line_eV": 0.58, "relaxation_energy_eV": 0.05, "mean_phonon_energy_meV": null, "huang_rhys_factor": null, "classical_barrier_to_nonradiative_capture_eV": null, "emission_peak_if_radiative_eV": 0.52, "emission_width_at_300_K_eV": 0.12}}, "ground_state": {"method": "r²SCAN", "program": "our DFT code", "energy_above_hull_meV_per_atom": 0, "magnetic_order": "none"}, "notes_on_the_results": {"notes": ["Charges from +2 to −4 were calculated, in a supercell of 60 atoms whose images lie 10.0 Å apart. There, at one mean-value k-point, away from Γ, VASP relaxed 19 defect structures with PBEsol, and then, with r²SCAN, the best at each charge that the defect held. A relaxation stops, often at its first step in the second functional, once it is predicted to gain under 4 meV more in the first or 8 meV in the second, and that gain is counted. One that runs out of steps may have up to 50 meV left. The size correction (after Kumagai and Oba) uses a static permittivity of 20 to 23 by axis. That permittivity may not be converged.", "Aligned by the mean electrostatic potential, HSE06's valence-band top lies 0.28 eV below r²SCAN's, and its conduction-band bottom 0.50 eV above r²SCAN's, whose gap is 0.05 eV with the supercell's settings. Since its bands meet or nearly do, r²SCAN's edges needn't be the same states as HSE06's, so whatever rests on them is rough. Unless it is said below, a deep level stays put while those edges move, so its depth changes by that edge's shift.", "At a charge of 0, its 3 nearest Co (at first 2.25 to 2.29 Å away) move about 0.05 Å outwards, and its nearest As (at first 2.33 Å away) moves about 0.2 Å inwards. At a charge of −1, with one unpaired electron and 38% of the atoms' spin on one Co, its 3 nearest Co (at first 2.25 to 2.29 Å away) move about 0.05 Å outwards, and its nearest As (at first 2.33 Å away) moves about 0.25 Å inwards.", "At a charge of 0 the defect can capture an electron from the conduction-band bottom, which frees 0.58 eV. The atoms then move, by 0.7 amu^½ Å in mass-weighted distance, and give 0.05 eV to phonons, so the emission peaks at 0.52 eV. They relax too little within the cell for the phonons' energy to be told from noise, but by a classical estimate the band is 0.12 eV wide at half its height at 300 K. As it came, that energy is 31 meV, for a Huang–Rhys factor of 1.7, which is only for information. The two states' parabolas cross 1.3 eV up, which is the classical barrier to capture without light. Any error in HSE06's gap passes into these energies. With so little relaxation the barrier can't be told from noise either. In our tests in GaN, this method's emission peaks were 0.15 to 0.9 eV too low.", "With the Fermi level at the valence-band top, the formation energy is 7.11 eV at a charge of −4. By these runs that charge is never stable, and in a larger cell the defect may not keep it.", "At a charge of −2 and −3, where it isn't stable, the last carriers may be the band's own, which only so small a cell holds near the defect. HSE06 may make the gap of a non-magnetic compound of Co far too wide, as it does pyrite's by over 1 eV, so levels may lie nearer one edge or both than is given. The edges' error also passes into the formation energies of charged states, and of those with a shallow or localised carrier.", "The remaining notes are on the crystal's structure and ground state.", "The crystal's relaxation began in space group P2_1 with 6 atoms in the primitive cell, and ended within 0.03 Å of the higher symmetry of space group Pmn2_1.", "In r²SCAN, a gap as narrow as this crystal's is often half the real one, or less."]}, "run_times": {"this_property": ["Our DFT code, r²SCAN single point (6 atoms, 96 k-points): 7 s on 4 vCPUs (AMD EPYC).", "Our DFT code, HSE06 single point with band energies (6 atoms, 192 k-points, bands at 5 k-points): 79 s on 16 vCPUs (AMD EPYC).", "Our DFT code, HSE06 single point (6 atoms, 192 k-points): 46 s on 16 vCPUs (AMD EPYC).", "Our DFT code, r²SCAN single point with band energies (6 atoms, 250 k-points, bands at 4 k-points): 9 s on 4 vCPUs (AMD EPYC).", "Our DFT code, r²SCAN DFPT Γ-point phonons, permittivity and Born charges with their ground state (6 atoms, 240 k-points, further k-points of its own for the field's response): 31 s on 16 vCPUs (AMD EPYC).", "pydefect, finite-size charge corrections, 22 runs: 2 to 4 s each on 4 vCPUs (AMD EPYC), summing to 63 s.", "Its runs, timed or not, include those on the perfect crystal, and any on an element, but not those behind its hull of competing phases."]}}